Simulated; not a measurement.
{"formula": "SrAu2", "space_group": "Imma", "property": "band gap", "method": {"name": "HSE06, without phonons or spin–orbit coupling", "program": "dft", "known_error": "In our tests HSE06 closed several narrow gaps, of up to 0.3 eV, and an optical one of 0.75 eV. A zero can also be false where the real crystal has a lower symmetry."}, "values": {"band_gap_eV": 0.0, "band_gap_with_spin_orbit_eV": null}, "structure": {"cell": {"a": 4.76, "b": 7.555, "c": 8.248}, "sites": [["Sr", "4e", 0, 0.25, 0.0363], ["Au", "8h", 0, 0.0416, 0.6638]], "relaxed_in": "r²SCAN", "starting_structure": "a measured one from the Crystallography Open Database"}, "ground_state": {"method": "r²SCAN", "program": "dft", "energy_above_hull_meV_per_atom": 0, "band_gap_eV": 0.0, "band_gap_with_spin_orbit_eV": 0.0, "magnetic_order": "none"}, "notes_on_the_results": {"notes": ["HSE06 with spin–orbit coupling wasn't run, since so plain a metal would have no gap with it either."]}, "run_times": {"this_property": ["HSE06 single point with band energies (6 atoms, 144 k-points, bands at 8 k-points): 2.0 min on 16 vCPUs (AMD EPYC)."]}}